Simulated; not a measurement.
{"formula": "Si2Te2I", "space_group": "P-1", "property": "spin–orbit splittings at the band edges", "method": {"name": "r²SCAN with spin–orbit coupling", "program": "dft", "known_error": "In our tests on 11 semiconductors with no atom heavier than tellurium, r²SCAN's split-off energies were typically 5% under the measured ones (in Carrier and Wei, arXiv:cond-mat/0403409), while its gaps are usually too narrow, and its spin splittings have had only one test against measurement (Sakano et al., arXiv:1205.3005)."}, "notes": ["The bands, and so the gap, were made self-consistent with spin–orbit coupling, with no atom moved.", "The crystal has an inversion, which with time reversal keeps every level twofold, so no band's spins are split.", "Coordinates of k are in the reciprocal axes of the conventional cell.", "The remaining notes are on the crystal's structure and ground state.", "The gap in r²SCAN+rVV10 is typically 20 to 30% too narrow, by our tests."], "structure": {"cell": {"a": 6.863, "b": 7.451, "c": 7.976, "alpha": 103.97, "beta": 89.78, "gamma": 115.48}, "sites": [["Si", "2i", 0.0275, 0.226, 0.0437], ["Si", "2i", 0.3429, 0.5212, 0.038], ["Te", "2i", 0.0918, 0.0396, 0.2464], ["Te", "2i", 0.2618, 0.6816, 0.8222], ["I", "2i", 0.4273, 0.7249, 0.3459]], "relaxed_in": "r²SCAN+rVV10", "starting_structure": "a calculated one from the Alexandria database"}, "values": {"r²SCAN_gap_without_the_coupling_eV": 1.52, "r²SCAN_gap_with_the_coupling_eV": 1.46, "valence_top_at": "zone-boundary point k = (0, 0.5, 0)", "conduction_bottom_at": "zone-boundary point k = (0.5, −0.5, 0)", "valence_spin_splitting_meV": 0, "valence_spin_splitting_coefficient_α_eV_Å": 0, "conduction_spin_splitting_meV": 0, "conduction_spin_splitting_coefficient_α_eV_Å": 0}, "ground_state": {"method": "r²SCAN+rVV10", "program": "dft", "energy_above_hull_meV_per_atom": 37, "magnetic_order": "none"}, "notes_on_the_results": {"notes": ["Without the coupling, neither edge is a threefold level that lies clear of the other bands, so no split-off energy is given."]}, "run_times": {"this_property": ["r²SCAN single point (10 atoms, 36 k-points): 13 s on 4 vCPUs (Intel Xeon).", "r²SCAN single point (10 atoms, 120 k-points): 11 s on 16 vCPUs (Intel Xeon).", "r²SCAN single point with band energies, 2 runs (10 atoms, 36 k-points): 14 s (bands at 126 k-points) and 14 s (bands at 59 k-points) on 16 vCPUs (Intel Xeon).", "r²SCAN+SOC single point with band energies (10 atoms, 36 k-points, with a search for the band edges over many further k-points): 17 s on 16 vCPUs (Intel Xeon).", "Together these used 16 vCPU-minutes."]}}